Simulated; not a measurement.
{"property": "adsorption energy", "adsorbate": "NF3", "adsorbate_name": "nitrogen trifluoride", "adsorbate_formula": "F3N", "surface": "bare C54-TiSi₂(001)", "series": ["Adsorption of fluorinating gases on bare C54-TiSi₂(001), changing the gas", "Adsorption of the compounds MF3 on bare C54-TiSi₂(001), changing the central atom M", "Adsorption of NF3 on bare silicides and aluminides, changing the compound"], "definition": "The energy of the slab with one adsorbate, less those of the relaxed clean slab and the free adsorbate, so that a negative one means binding. It has no zero-point, thermal or spin–orbit term.", "method": "Plane-wave PAW DFT, with a dipole correction and Gaussian smearing of 0.2 eV, extrapolated to none. r²SCAN+rVV10 relaxed the slabs at a cutoff of 570 eV with a shifted 2×2 mesh, and their energies are single points with a Γ-centred 3×3 mesh. rev-vdW-DF2, vdW-DF2 and optB88-vdW each relaxed the lowest structure and its references again, with no search of its own (so a looser form may be lower in it) and with the slab scaled to its own lattice, at 510 eV (570 for vdW-DF2 and optB88-vdW). The free adsorbate is in a box, at Γ with 0.01 eV of smearing. The DFT code's cutoffs are the middle of a smooth edge, and its single points have its search for lower electronic states. The slab's runs have no spin.", "slab": "The slab was cut from the bulk crystal, with 4 atomic layers. The lowest 2 are held at the bulk's places. Its cell has 32 Ti and 64 Si, and one adsorbate on one side, which is 0.64 per nm².", "search": "The learned potential PET-MAD with D3 and another learned potential proposed poses from 208 starts and 48 further moves. DFT took a few steps in 16 trials, and went on to relax 4. The search was for the whole molecule, and didn't look for its reactions, whose products may lie much lower. Starts were put in contact, so a barrier may lie between the gas and a structure here.", "known_errors": "This sort of face wasn't checked against measurements. On others r²SCAN+rVV10 mostly bound small adsorbates too strongly, with mean errors of 23% for atoms, radicals and CO on bare metals, 31% for other molecules there and 41% on bare conducting compounds. Against the RPA on its own structures, on Cu, Ru, Mo and TiN, r²SCAN+rVV10 bound molecules more strongly by 0.42 eV on average (44%, in 38 cases), and atoms and radicals by 0.45 eV (12%, in 17). rev-vdW-DF2 did so by 21% and 13%. In 70 random cases, two searches that were at least as thorough as this one differed by over 0.05 eV in five (by up to 1.2 eV, or about 50%), and in a sixth only one of them found a minimum with the molecule whole. So a lower structure is missed in a few per cent or more. In 25 cases, 1.3 to 2 times the area moved the energy by 0.02 eV on average (1%), and 0.19 at most. On ten metallic faces two more held layers moved CO's and O's energies by 0.06 eV on average (2%), and by 0.13 at most.", "notes": ["This four-layer slab takes a slight (2×1) distortion, which is calculated and not a measured one.", "The energies here count from a higher, metastable form."], "adsorption_energy_eV": {"r²SCAN+rVV10": -0.57, "rev-vdW-DF2": null, "vdW-DF2": null, "optB88-vdW": null}, "why_null": {"rev-vdW-DF2": "It didn't keep this form in that functional. It is split into F2N (bonded to the surface's Ti) and F (bonded to the surface's Si and Ti). Within the adsorbate 1 F–N bond opened.", "vdW-DF2": "The slab doesn't keep its form in that functional, where atoms of the clean one moved by up to 1.1 Å.", "optB88-vdW": "It didn't keep this form in that functional. It is split into F2N (bonded to the surface's Ti) and F (bonded to the surface's Si and Ti). Within the adsorbate 1 F–N bond opened."}, "lower_product_from_another_start": {"about": "So in r²SCAN+rVV10 the whole adsorbate is at best metastable. The barrier to this wasn't calculated and may be high, and other products may lie lower.", "binding": "It is split into N (bonded to the surface's Si and Ti), F (bonded to the surface's Si) and 2 × F (bonded to the surface's Ti). Within the adsorbate 3 F–N bonds opened. Within the slab 1 Si–Ti and 2 Si–Si bonds opened and 1 Si–Si bond formed.", "energy_from_the_same_zero_eV": {"r²SCAN+rVV10": -13.49, "rev-vdW-DF2": -12.84, "vdW-DF2": null, "optB88-vdW": -13.23}, "why_null": {"vdW-DF2": "The slab doesn't keep its form in that functional, where atoms of the clean one moved by up to 1.1 Å."}}, "log10_of_the_desorption_rate_per_s": {"about": "Only an estimate, which takes the binding energy for the barrier. Its prefactor of 1e16 per second is assumed, and could be off by two or three powers of ten. Each 0.1 eV of error in the energy is about another, and r²SCAN+rVV10 mostly binds too strongly, so the true rate is probably higher. A reaction may come first.", "150 °C": {"r²SCAN+rVV10": 9}, "300 °C": {"r²SCAN+rVV10": 11}}, "in_r²SCAN+rVV10": {"geometry": {"about": "A bond here is a distance within 0.4 Å of the sum of two covalent radii, or 0.3 Å with H.", "binding": "Its N is bonded to 1 Ti of the surface.", "bonds_to_the_surface": {"adsorbate N (which had bonds to 3 F) to surface Ti": {"ang": [2.37], "bond_index_ICOBI": [0.23]}}, "height_of_its_lowest_N_over_the_outermost_Si_and_Ti_ang": 2.4, "its_most_changed_bonds_free_and_adsorbed_ang": {"F–N": [[1.381, 1.396], [1.381, 1.374], [1.381, 1.378]]}, "angles_free_and_adsorbed_deg": {"at its bonded N": [[101.6, 101.6, 101.6], [101.2, 101.4, 101.9]]}, "largest_move_in_the_slab_but_for_H_ang": {"Ti": 0.05}, "shortest_distance_to_its_periodic_images_ang": 10.41}, "parts_of_the_energy_eV": {"straining_the_slab": 0.02, "straining_the_adsorbate": 0.0, "joining_the_two_in_those_shapes": -0.59}, "rVV10's_term_within_the_whole_eV": -0.19, "bader_charges_e": {"net_on_the_adsorbate's_atoms": -0.13, "at_its_closest_bonds_before_and_after": {"adsorbate N (which had bonds to 3 F)": [0.88, 0.74], "surface Ti": [1.23, 1.27]}}, "dipole_of_the_free_adsorbate_debye": 0.22, "work_function_clean_and_covered_eV": [3.84, 3.76], "d_band_centre_of_the_clean_site_from_the_fermi_level_eV": {"Ti": 0.97}, "vibrations": {"about": "Harmonic and unscaled. The slab is fixed but for atoms bonded to the adsorbate (unless 6.5 or more times as heavy as their partner), so some modes are partly the slab's. The zero-point change is with all of it fixed. The adsorbed list has only modes with over 12% of their kinetic energy on the adsorbate. Modes against the surface are rough, and those under 100 cm⁻¹ aren't listed.", "free_per_cm": [1048, 856, 853, 647, 484, 484], "adsorbed_per_cm": [888, 762, 688, 645, 484, 480, 200, 154, 142], "change_of_zero_point_energy_on_adsorption_eV": 0.01}, "structure": {"about": "In Å, from the slab's nearest atom, with z along the outward normal.", "cell_ang": [[12.547, 0.0, 0.0], [-1.763, 12.492, 0.0], [0.0, 0.0, 23.0]], "adsorbate": ["N -0.07 -0.03 2.37", "F 0.95 -0.68 3.02", "F -0.10 1.18 3.02", "F -1.19 -0.67 2.92"], "nearest_atoms_of_the_slab": ["Ti 0.00 0.00 0.00", "Si -0.85 2.69 0.02", "Si -1.65 -2.38 -0.07", "Si 2.78 -0.47 0.00", "Si 0.88 -2.45 -0.05", "Si -2.68 0.71 -0.06", "Si 1.90 1.92 0.01", "Ti -4.33 -1.66 -0.06", "Si -0.41 1.30 -2.14", "Ti 3.57 -3.13 -0.05"]}}, "orbital_levels_from_the_vacuum_eV": {"about": "An empty level within 1.2 eV of the vacuum is left out.", "r²SCAN+rVV10": {"free_adsorbate": {"highest_filled": -9.03}}}, "runs_below": "They are those on the slab with its adsorbate, and any that ran out of memory. The references' had like inputs, and are left out with their warnings. The first steps were stopped after six on purpose, which the DFT code can call a failure.", "run_times": ["relaxations with a learned potential, and not DFT (100 atoms): 18 s on one shared H100.", "search for poses with the learned potential PET-MAD-S 1.6.0 and D3 (100 atoms): 1,067 s on 16 vCPUs (AMD EPYC).", "r²SCAN+rVV10 first steps from several poses in the DFT code, 5 runs (100 atoms): 498 to 2,280 s each on 8 vCPUs (AMD EPYC, Intel Xeon).", "r²SCAN+rVV10 relaxation, 3 runs (100 atoms): 163 to 255 s each on 8 vCPUs (AMD EPYC, Intel Xeon).", "r²SCAN+rVV10 forces at displaced structures, for vibrations, in the DFT code (100 atoms): 1,497 s on 8 vCPUs (AMD EPYC).", "run in the DFT code that needed more memory, 2 runs: 457 to 707 s each on 8 vCPUs (AMD EPYC, Intel Xeon).", "r²SCAN+rVV10 single point (100 atoms): 329 s on 16 vCPUs (AMD EPYC).", "r²SCAN+rVV10 single point (100 atoms): 325 s on 8 vCPUs (AMD EPYC).", "rev-vdW-DF2 relaxation, 2 runs (100 atoms): 173 to 662 s each on 8 vCPUs (AMD EPYC, Intel Xeon).", "rev-vdW-DF2 single point, 2 runs (100 atoms): 74 to 246 s each on 8 vCPUs (AMD EPYC, Intel Xeon).", "vdW-DF2 relaxation, 2 runs (100 atoms): 497 to 1,206 s each on 8 vCPUs (AMD EPYC).", "vdW-DF2 single point, 2 runs (100 atoms): 104 to 147 s each on 8 vCPUs (AMD EPYC).", "optB88-vdW relaxation, 2 runs (100 atoms): 369 to 852 s each on 8 vCPUs (AMD EPYC, Intel Xeon).", "optB88-vdW single point, 2 runs (100 atoms): 131 to 418 s each on 8 vCPUs (AMD EPYC, Intel Xeon)."]}